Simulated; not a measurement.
{"formula": "MgTaNi14", "space_group": "P4/mmm", "property": "orbital make-up of the electronic states", "method": {"name": "r²SCAN, with Löwdin's projections of the states", "program": "our DFT code", "known_error": "In our tests on 61 crystals, our DFT code and VASP agreed within 0.05 eV on a centre and 1 point on a share nine times in ten, but another choice of orbitals often changes a share by 10 to 60% of itself, and typically moves a centre by 0.1 eV, or by 0.3 for an early metal's d and 0.7 for a metal's p."}, "notes": ["Our DFT code projects the states on free atoms' orbitals, made orthogonal by Löwdin's method, and our own script averages over energy, so counts and shares are approximate.", "A shell's centre is the mean energy of the middle 80% of its filled states, over all its element's atoms, and its marks are the means around their 10% and 90% points. Its count includes its share of the bonds, so a formally empty shell has one too.", "Energies are from the Fermi level, and states are counted down to −12 eV, or −17 for Ta 5d. A shell may have gaps between its marks, so its centre is a mean and needn't be a level. Weight in a distant band can pull a mark far out, and the centre too.", "Densities of states are of both spins, and are converged to about 5%, except beside narrow peaks and in dips. Those at the Fermi level are averaged over about 0.1 eV, so beside a steep edge they take in its tail.", "The rest of the states lies in shells that aren't named, such as most elements' outer s, or in no orbital, as between the atoms. Most metals' empty p shells aren't projected on, so their neighbours' counts and shares take in part of that weight.", "These states are calculated without spin–orbit coupling, which would split Ta 5d.", "The remaining notes are on the crystal's structure and ground state.", "r²SCAN can give a metal moments that are too large, or that the real one lacks, and can choose the wrong order."], "values": {"filled_shells": {"Ta 5d": {"electrons_per_atom": 4.2, "centre_eV": -3.5, "lower_mark_eV": -5.2, "upper_mark_eV": -1.0}, "Ni 3d": {"electrons_per_atom": 8.8, "centre_eV": -2.2, "lower_mark_eV": -4.1, "upper_mark_eV": -0.7}}, "states_at_the_fermi_level_per_eV_per_atom": 0.91, "mean_states_per_eV_per_atom_in_ranges_from_the_fermi_level": {"−1.5 to 0 eV": 1.76, "−0.3 to 0 eV": 1.0, "0 to 0.3 eV": 0.99, "0 to 1.5 eV": 0.62}, "shares_at_the_fermi_level_percent": {"Ni 3d": 90, "Ta 5d": 2, "the rest": 7}, "states_at_the_fermi_level_per_eV_per_atom_of_its_element": {"Ta 5d": 0.34, "Ni 3d": 0.94}}, "structure": {"cell": {"a": 5.025, "c": 7.096}, "sites": [["Mg", "1a", 0, 0, 0], ["Ta", "1c", 0.5, 0.5, 0], ["Ni", "1b", 0, 0, 0.5], ["Ni", "1d", 0.5, 0.5, 0.5], ["Ni", "2e", 0, 0.5, 0.5], ["Ni", "2f", 0, 0.5, 0], ["Ni", "8r", 0.251, 0.251, 0.2611]], "relaxed_in": "r²SCAN", "starting_structure": "a calculated one from the Alexandria database"}, "ground_state": {"method": "r²SCAN", "program": "our DFT code", "energy_above_hull_meV_per_atom": 43, "magnetic_order": "ferromagnetic"}, "notes_on_the_results": {"notes": ["Within 1.5 eV of the Fermi level the density of states, per eV and atom and averaged over about 0.1 eV, is highest (2.97) at the lower end of that range. Within 1.5 eV of the Fermi level it is lowest (0.39) at +0.65 eV."]}, "run_times": {"this_property": ["Our DFT code, r²SCAN single point with density of states (16 atoms, 245 k-points, 1,690-point k-mesh for the density of states, spin-polarised): 2.0 min on 16 vCPUs (Intel Xeon)."]}}